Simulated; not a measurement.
{"formula": "PrNdZn2Sb2O2", "space_group": "P4mm", "property": "refractive index and optical absorption", "method": {"name": "r²SCAN by independent particles, moved to HSE06's gap, without excitons, local fields, phonons or spin–orbit coupling", "program": "our DFT code", "known_error": "In our test on PbTe, whose gap spin–orbit coupling nearly closes, this method falsely made it a solar cell of 28% efficiency."}, "notes": ["If p, d or f levels of Sb form a band edge, spin–orbit coupling mixes them, which can brighten a weak or forbidden transition, though not one that parity forbids. The 4f electrons of Pr and Nd are held in the core, so every transition from or to them is missing, and the real crystal can absorb light below these onsets.", "The remaining notes are on the crystal's structure and ground state.", "Pr and Nd are calculated as trivalent, with their 4f electrons held in the core, so those moments and levels are left out. Their PAW files are pslibrary's, regenerated with an added f projector that was set by agreement with VASP.", "Pr's filled 4f level can really lie above the anions' bands, and narrow the gap greatly.", "The ground state's band edges weren't searched for again with spin–orbit coupling, so its gap with that may be too wide. The ground state's two gaps alone don't show whether spin–orbit coupling has inverted the bands.", "With spin–orbit coupling a gap in r²SCAN is usually too narrow, unless the bands are inverted, so it needn't be nearer the real one than the gap without.", "The ground state's values with spin–orbit coupling are our DFT code's without it, plus the changes that VASP finds in r²SCAN, since our DFT code can't add it with our PAW files that hold 4f electrons in the core."], "caution": "Some of these results are doubtful; see the notes after them.", "structure": {"cell": {"a": 4.185, "c": 9.591}, "sites": [["Pr", "1a", 0, 0, 0], ["Nd", "1b", 0.5, 0.5, 0.236], ["Zn", "2c", 0.5, 0, 0.6184], ["Sb", "1a", 0, 0, 0.4387], ["Sb", "1b", 0.5, 0.5, 0.7986], ["O", "2c", 0.5, 0, 0.1205]], "relaxed_in": "r²SCAN", "starting_structure": "a calculated one from the Open Quantum Materials Database"}, "values": {"refractive_index_at_long_wavelengths": 3.2, "electronic_permittivity": 10.3, "refractive_index_at_589_nm": 3.73, "refractive_index_at_589_nm_by_polarisation": {"across c": 3.84, "along c": 3.49}, "birefringence_at_long_wavelengths": 0.168, "birefringence_at_589_nm": 0.347, "abbe_number": null, "onset_of_direct_absorption_at_1_per_μm_eV": 2.62, "onset_above_band_gap_eV": 1.83, "onset_of_direct_absorption_at_10_per_μm_eV": 2.75, "direct_absorption_at_589_nm_per_μm": 0.21, "efficiency_of_an_ideal_solar_cell_0.5_μm_thick_by_direct_absorption_percent": 3.6}, "ground_state": {"method": "r²SCAN", "program": "our DFT code", "energy_above_hull_meV_per_atom": 0, "magnetic_order_without_4f_moments": "none"}, "notes_on_the_results": {"notes": ["Spin–orbit coupling takes much of r²SCAN's gap, so this spectrum, which lacks it, may be far from the real one.", "Every transition is moved up by 0.37 eV, which makes the least direct gap 0.79 eV, as in HSE06. That is also its band gap, to within 0.02 eV.", "The transition across r²SCAN's least direct gap, at Γ, is forbidden or nearly so: its Kane energy 2|p|²/m is under 0.01 eV. The first transition at that point whose mean Kane energy is 1 eV or more lies 2.07 eV higher.", "Direct absorption that is under 1 per μm, but can still matter in a thick piece, begins at the least direct gap of 0.79 eV.", "The polarisations' onsets lie close together: their spread, from where one reaches 1 per μm to where all do, is 0.07 eV.", "Up to 8 eV, the mean ε₂, smoothed by 0.1 eV, has a peak of 25 at 4.2 eV.", "Light of 589 nm lies above the direct gap, so the index there is the real part of a complex one, which we haven't tested and which can change fast with the wavelength. The mean index rises by 0.6638 from 656 to 486 nm, for an Abbe number of 4.1, which doesn't count, since the crystal absorbs at or near those wavelengths.", "Sunlight (AM1.5G) offers 55.6 mA/cm² above the band gap of 0.78 eV, of which a film 500 nm thick on a mirror, with no reflection at its front, absorbs 8.7. With only the radiative loss of a perfect absorber with that gap, a film's efficiency would be 3.6%.", "Spin–orbit coupling, which is left out, may take much of so narrow a gap or invert it, which would make this spectrum's edge false.", "The onsets share the error of HSE06's gap. We have no test on a narrow gap among heavy atoms with 4f electrons in the core, and in our tests on 56 compounds of Tl, Pb or Bi, HSE06 without spin–orbit coupling missed the measured gap by 0.5 eV on average, and was usually too wide.", "The remaining notes are on the crystal's structure and ground state.", "Without spin–orbit coupling, a narrow gap in r²SCAN of a compound of Sb, Te, Hg or Tl can be too wide as well as too narrow."]}, "run_times": {"this_property": ["Our DFT code, HSE06 single point with band energies, 2 runs (8 atoms, 147 k-points): 2.6 min (bands at 4 k-points) and 2.8 min (bands at 1 k-point) on 16 vCPUs (Intel Xeon).", "Our DFT code, r²SCAN single point with independent-particle optics (8 atoms, 196 k-points, 98-point k-mesh for the optics, 87 bands, k·p interpolation between the k-points): 39 s on 4 vCPUs (Intel Xeon).", "Our DFT code, r²SCAN single point with independent-particle optics (8 atoms, 196 k-points, 1 k-point for the optics, 21 empty bands): 17 s on 4 vCPUs (Intel Xeon).", "Together these used 89 vCPU-minutes."]}}